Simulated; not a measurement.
{"step": "Al(CH3)ClF* → AlClF* + CH3*", "face": "γ-TiAl(110)", "about": "Part of a network of reactions for the thermal atomic layer deposition of TiAl on itself. The slab was cut from the crystal at rev-vdW-DF2's lattice (a = 2.808, c = 4.064 Å), and is 8.4 Å thick, with its lowest 57% of atoms held and Al outermost. Its indices are those of the usual four-atom cell, whose a is √2 times that one. In rev-vdW-DF2 it had the lowest surface energy, by only 1 to 3%, of 8 endings of 5 low-index faces that aren't polar, each in its smallest cell, at chemical potentials midway between those of the film's equilibria with its two neighbouring solids. In rev-vdW-DF2's tests of this slab with Cl, CO and an adatom, a finer k-mesh than the energies' moved an energy of adsorption by up to 0.02 eV (1.3%), a wider cell (where the site was the same) by 0.02 eV (1.4%), and more held layers by 0.09 eV (6.0%), where the percentages are of those energies' mean size. The film is taken to be this form of the crystal, though it may grow in another, or be amorphous. The clean slab has no moment in rev-vdW-DF2, but r²SCAN+rVV10 has a magnetic state that is 5 meV an atom lower, which isn't used.", "method": "Plane-wave PAW DFT in our DFT code. rev-vdW-DF2 made the structures and vibrations, from starts that learned potentials proposed, and r²SCAN+rVV10, optB88-vdW and RPBE are single points on those structures. optB88-vdW is close kin to rev-vdW-DF2, so their agreement shows little, and RPBE has no dispersion, so it binds large fragments too weakly. A star marks what is adsorbed. Each fragment is alone in its cell on a clean face, where a film that grows is crowded and rough. Energies are electronic, with no zero-point energy unless they say so. The slab is Al48Ti36, with its lowest 48 atoms held, in a cell of 1.37 nm² by 25 Å, with a dipole correction. Its k-mesh is 2×2 shifted for structures and 3×3 for energies, which are extrapolated from a Gaussian smearing of 0.2 eV. Each energy had a search for lower electronic states. rev-vdW-DF2's also tested for a magnet, and the other methods have spin only where it found one. Wavenumbers are with the slab held still, so by the reduced mass the stretch of a bond to one of its atoms is too low, by up to about half where that atom is much the lighter. Reactants and products are each at their lowest found, and apart, from runs that aren't among those timed here. Free molecules and solids were relaxed in rev-vdW-DF2 too, in cells and meshes of their own, and each method has one cutoff for them and the slab. Atoms count as bonded within 1.22 times the sum of their covalent radii plus 0.1 Å, and hollows of different stacking aren't told apart.", "search": "The learned potential PET-MAD began 18 scans and 40 guesses with the bonds half made, and refined the lowest, which it also tried at 24 other places. Another learned potential climbed from 32 copies of the lowest tops. DFT tried 4 of the lowest paths, and a lower one may exist. Moves between sites and conformers are taken to be faster than the step. One calculator jumped between all these structures, which is the likely cause of any warning on its trajectory's energy.", "known_errors": ["Against 15 barriers of small molecules on Ru, Rh, Ir and NiAl, derived from measurements (three are those of functionals that match molecular beams, one of them RPBE), the mean absolute error was 0.41 eV (46% of the mean size) in rev-vdW-DF2, 0.50 (55%) in r²SCAN+rVV10, 0.35 (39%) in optB88-vdW and 0.16 (18%) in RPBE. On average rev-vdW-DF2 put the 7 from the gas 0.56 eV (77%) too low, the 5 splittings on the surface 0.29 eV (31%) too low and the 3 recombinations 0.28 eV (22%) too high. In rev-vdW-DF2, 29 differences between them of over 0.2 eV (0.87 on average) were 58% off, and 86% had the right sign. So rev-vdW-DF2 missed our pass mark (0.2 eV and 25%, with differences under 50% off and 85% right in sign). RPBE met it. Trends between faces are barely tested. No measured case had a halogen, a precursor or a large ligand, or was on Mo or a silicide.", "In all 26 whole reactions that were checked against tabulated enthalpies (of metal halides, carbonyls and RuO₄), all four methods put the way from the gaseous precursor to the film too far uphill, by a mean 1.6 to 1.9 eV a molecule (47% to 57% of the mean size). Their spread doesn't show this error, and how it's shared among the steps is unknown.", "A random 162 steps were searched again on PET-MAD alone, about three times as hard and from another seed. In rev-vdW-DF2 its top was over 0.1 eV lower (about 14% of a typical barrier) in 24, and that much higher in 11. Only 10 of the lower ones were converged saddles that lead to the products, and those were at most 0.5 eV lower.", "As a test of the program alone, VASP made r²SCAN+rVV10 single points on the same structures for 1099 steps of smaller fragments without spin. Its barriers differed from our DFT code's by a mean 0.004 eV (0.6% of their mean size), and by at most 0.03."], "outcome": "The top is a saddle that was converged on DFT's forces, with a negative curvature along its mode. DFT relaxations from its two sides gave the structures before and after it. Those could stop at 0.05 eV/Å, so either may be a shelf and no true minimum.", "top_above_the_reactants_eV": {"rev-vdW-DF2": 0.6, "r²SCAN+rVV10": 0.64, "optB88-vdW": 0.62, "RPBE": 0.61, "range": "0.04 eV, 6% of their mean size (0.04 eV without RPBE)"}, "top_above_the_free_molecule_eV": {"rev-vdW-DF2": -1.21, "r²SCAN+rVV10": -1.38, "optB88-vdW": -1.2, "RPBE": -0.51, "range": "0.87 eV, 81% of their mean size (0.18 eV without RPBE)", "signs": "agree"}, "reaction_energy_eV": {"rev-vdW-DF2": 0.41, "r²SCAN+rVV10": 0.47, "optB88-vdW": 0.41, "RPBE": 0.32, "range": "0.15 eV, 37% of their mean size (0.06 eV without RPBE)", "signs": "agree"}, "rates": {"about": "By transition-state theory, at kT/h over the highest in free energy of the top and the two sides, with no tunnelling, diffusion or count of equivalent paths. Where two fragments meet, a constant is per site, and is to be multiplied by both coverages. The adsorbate's atoms vibrate harmonically on a rigid slab, with imaginary modes and those under 50 cm⁻¹ raised to that, which understates the entropy of what is loosely bound.", "°C": [200, 300, 400], "forward": {"rev-vdW-DF2_zero_point_change_to_the_top_eV": -0.01, "rev-vdW-DF2_prefactor_over_the_top_at_300_°C_per_s": "5.6e+12", "log10_rate_constant_per_s": {"rev-vdW-DF2": [6.5, 7.6, 8.4], "r²SCAN+rVV10": [6.0, 7.2, 8.0], "optB88-vdW": [6.2, 7.4, 8.2], "RPBE": [6.4, 7.5, 8.3], "range": [0.5, 0.4, 0.4], "range_without_RPBE": [0.5, 0.4, 0.4]}}, "backward": {"rev-vdW-DF2_zero_point_change_to_the_top_eV": 0.0, "rev-vdW-DF2_prefactor_over_the_top_at_300_°C_per_s": "1.1e+12", "log10_rate_constant_per_s": {"rev-vdW-DF2": [10.0, 10.4, 10.6], "r²SCAN+rVV10": [10.1, 10.5, 10.7], "optB88-vdW": [9.8, 10.2, 10.4], "RPBE": [8.9, 9.4, 9.8], "range": [1.2, 1.1, 0.9], "range_without_RPBE": [0.3, 0.3, 0.3]}}, "from_the_gas": {"about": "Of an ideal gas that is trapped at every collision, and then either leaves or takes this step, on 15 sites a nm².", "collisions_per_site_and_s_at_10_Pa": [8200.0, 7500.0, 6900.0], "log10_chance_per_collision": {"rev-vdW-DF2": [0.0, 0.0, 0.0], "r²SCAN+rVV10": [0.0, 0.0, 0.0], "optB88-vdW": [0.0, 0.0, 0.0], "RPBE": [-0.3, -0.8, -1.3], "range": [0.3, 0.8, 1.3], "range_without_RPBE": [0.0, 0.0, 0.0]}}}, "in_rev-vdW-DF2": {"apart": {"Al(CH3)ClF*": "Al to 4 Al and 1 Ti; Cl to 1 Al; F to 1 Al", "AlClF*": "Al to 4 Al and 1 Ti; F to 1 Al", "CH3*": "C to 1 Al"}, "along_the_path": {"before": {"eV_against_the_top_on_the_structures_mesh": -0.53, "parting_Al1–C2_Å": 1.97, "bonded": "Al to 4 Al and 1 Ti; Cl to 1 Al; F to 1 Al"}, "top": {"eV_against_the_top_on_the_structures_mesh": 0.0, "parting_Al1–C2_Å": 2.72, "bonded": "Al to 4 Al and 1 Ti; C to 1 Al; Cl to 1 Al"}, "after": {"eV_against_the_top_on_the_structures_mesh": -0.03, "parting_Al1–C2_Å": 3.07, "bonded": "Al to 4 Al and 1 Ti; C to 1 Al; Cl to 1 Al"}}, "at_the_top": {"bonds_to_the_slab_Å": {"Al1–Ti(s)": [2.64], "Al1–Al(s)": [2.7, 2.8, 2.95, 3.0], "C2–Al(s)": [2.06], "Cl6–Al(s)": [2.44]}, "own_bonds_Å": {"C2–H3": 1.1, "C2–H4": 1.1, "C2–H5": 1.1, "Al1–Cl6": 2.33, "Al1–F7": 1.69}, "bader_charge_e": -1.39, "bader_charges_e": {"Al1": 1.1, "C2": -0.77, "H3": 0.01, "H4": 0.01, "H5": 0.02, "Cl6": -0.86, "F7": -0.89}, "work_function_eV": {"clean": 4.29, "with_it": 4.77}, "d_band_centre_of_the_bonded_atoms_when_clean_eV": 1.13, "largest_move_of_a_slab_atom_Å": 0.33, "wavenumbers_cm-1": "98i 54 75 83 91 137 150 154 211 228 321 418 576 639 748 1168 1386 1403 2912 2983 3017", "structure_Å": "Al1 0.00 0.00 1.40; C2 -1.91 1.70 2.31; H3 -1.15 2.44 2.59; H4 -2.90 2.17 2.47; H5 -1.87 0.87 3.04; Cl6 -1.27 -1.65 2.45; F7 0.99 0.58 2.64; Ti(s) 0.08 -0.05 -1.24; Al(s) 2.22 -1.45 -0.01; Al(s) -1.97 -1.51 0.11; Al(s) 2.23 1.34 0.00; Al(s) -2.03 1.39 0.29"}}, "notes": ["No barrier was sought between the gas and its adsorbed state."], "run_times": ["a search for a fragment's poses with the learned potential PET-MAD (91 atoms): 574 s on 16 vCPUs (AMD EPYC).", "a search for a step's saddles with the learned potential PET-MAD (91 atoms): 1,309 s on 16 vCPUs (AMD EPYC).", "rev-vdW-DF2 search for a saddle and its ends in our DFT code, with the learned potential PET-MAD choosing the steps, 2 runs (91 atoms): 791 to 3,383 s each on 16 vCPUs (AMD EPYC, Intel Xeon).", "rev-vdW-DF2 relaxation of a slab in our DFT code (84 atoms): 24 s on 16 vCPUs (AMD EPYC).", "rev-vdW-DF2 single point on a slab in our DFT code, with a search for lower electronic states, 3 runs (84 to 91 atoms): 22 to 292 s each on 16 vCPUs (AMD EPYC).", "r²SCAN+rVV10 single point on a slab in our DFT code, with a search for lower electronic states, 2 runs (84 to 91 atoms): 85 to 1,218 s each on 16 vCPUs (AMD EPYC, Intel Xeon).", "optB88-vdW single point on a slab in our DFT code, with a search for lower electronic states, 2 runs (84 to 91 atoms): 35 to 180 s each on 16 vCPUs (AMD EPYC, Intel Xeon).", "RPBE single point on a slab in our DFT code, with a search for lower electronic states, 2 runs (84 to 91 atoms): 26 to 36 s each on 16 vCPUs (AMD EPYC).", "searches for saddles and their ends with a learned potential, and not DFT (91 atoms): 36 s on one shared H100.", "rev-vdW-DF2 force constants of an adsorbate by finite differences in our DFT code, 2 runs (91 atoms): 253 to 325 s each on 16 vCPUs (AMD EPYC)."]}